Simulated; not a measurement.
{"formula": "La2NICl2", "space_group": "C2/m", "property": "refractive index and optical absorption", "method": {"name": "r²SCAN+rVV10 by independent particles, moved to HSE06's gap, without excitons, local fields, phonons or spin–orbit coupling", "program": "dft", "known_error": "In our tests on 54 crystals with direct gaps over 1.2 eV, it missed the refractive index measured below the gap by 3% on average, while Abbe numbers were about a quarter too high, and absorption near the edge was often only half the measured."}, "notes": ["If p, d or f levels of I form a band edge, spin–orbit coupling mixes them, which can brighten a weak or forbidden transition, though not one that parity forbids, and can shrink the spread between polarisations. r²SCAN+rVV10 misplaces the f levels of La, so the transitions from or to them are unreliable.", "The onsets share the error of HSE06's gap. In our tests on 150 semiconductors to which it gave 1 to 4 eV, HSE06 missed the measured gap by 0.3 eV on average, and was up to about 1 eV too narrow in ionic ones.", "Coordinates of k are in the reciprocal axes of the conventional cell.", "The remaining notes are on the crystal's structure and ground state.", "The gap of a halide in r²SCAN+rVV10 is typically 25 to 35% too narrow, by our tests."], "caution": "Some of these results are doubtful; see the notes after them.", "values": {"refractive_index_at_long_wavelengths": 2.12, "electronic_permittivity": 4.5, "refractive_index_at_589_nm": 2.2, "refractive_index_at_589_nm_by_polarisation": {"at 11° from a": 2.15, "at 38° from c": 2.23, "along b": 2.23}, "birefringence_at_long_wavelengths": 0.059, "birefringence_at_589_nm": 0.074, "abbe_number": 17, "onset_of_direct_absorption_at_1_per_μm_eV": 3.28, "onset_above_band_gap_eV": 0.3, "onset_of_direct_absorption_at_10_per_μm_eV": 4.03, "direct_absorption_at_589_nm_per_μm": 0, "efficiency_of_an_ideal_solar_cell_0.5_μm_thick_by_direct_absorption_percent": 2.2}, "structure": {"cell": {"a": 16.007, "b": 4.159, "c": 11.221, "beta": 116.54}, "sites": [["La", "4i", 0.0941, 0, 0.4531], ["La", "4i", 0.3695, 0, 0.2206], ["N", "4i", 0.0717, 0, 0.6484], ["I", "4i", 0.1413, 0, 0.0205], ["Cl", "4i", 0.2728, 0, 0.3903], ["Cl", "4i", 0.4392, 0, 0.7402]], "relaxed_in": "r²SCAN+rVV10", "starting_structure": "a calculated one from the Open Quantum Materials Database"}, "ground_state": {"method": "r²SCAN+rVV10", "program": "dft", "energy_above_hull_meV_per_atom": 55, "magnetic_order": "none"}, "notes_on_the_results": {"notes": ["Every transition is moved up by 0.64 eV, which makes the least direct gap 3.20 eV, as in HSE06. The band gap in HSE06 is 2.98 eV, and without phonons nothing is absorbed between the two.", "The transition across r²SCAN+rVV10's least direct gap, at the zone-boundary point k = (1, 0, 0), is forbidden or nearly so: its Kane energy 2|p|²/m is under 0.01 eV. The first transition at that point whose mean Kane energy is 1 eV or more lies 2.45 eV higher.", "Some polarisation reaches 1 per μm at 3.27 eV, and at 3.41 eV all of them do, a spread of 0.14 eV. The first polarisation lies along b and the last at 49° from a, 90° apart.", "Up to 10 eV, the mean ε₂, smoothed by 0.1 eV, has peaks of 1.4 at 4.2 eV, 4.8 at 5.2 eV, 4.7 at 5.9 eV and 6.4 at 8.1 eV.", "Sunlight (AM1.5G) offers 2.0 mA/cm² above the band gap of 2.98 eV, of which a film 500 nm thick on a mirror, with no reflection at its front, absorbs 0.9 by direct transitions. With only the radiative loss of a perfect absorber with that gap, a film's efficiency would be 2.2%.", "Spin–orbit coupling, which is left out, narrows the least direct gap by 0.15 eV, and may move the onsets by as much."]}, "run_times": {"this_property": ["HSE06 single point with band energies (12 atoms, 36 k-points, bands at 4 k-points): 14 s on 16 vCPUs (AMD EPYC).", "r²SCAN+rVV10 single point with independent-particle optics (12 atoms, 54 k-points, 166 bands, k·p interpolation between the k-points): 2.6 min on 4 vCPUs (Intel Xeon).", "r²SCAN+rVV10 single point with independent-particle optics (12 atoms, 54 k-points, 1 k-point for the optics, 74 empty bands): 73 s on 4 vCPUs (Intel Xeon).", "Together these used 19 vCPU-minutes."]}}